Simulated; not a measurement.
{"material": "amorphous Si₁₁Ge₁₀Te₇₉", "family": "chalcogenide glasses", "design": {"Ge": 10, "As": 0, "Sb": 0, "Si": 11, "Ga": 0, "chalcogens": {"Te": 100}}, "nominal_atomic_percent": {"Si": 11, "Ge": 10, "Te": 79.0}, "method": "A learned potential (a NEP fitted to r²SCAN-D3) cooled 16 melts of about 400 atoms from 1400 K at 0.5 K/ps in LAMMPS. The melts were cooled under 0.1 GPa, which was then released. The densities and neighbours are the potential's, at 300 K, over the 16 that stayed amorphous. The mean coordination counts an atom's neighbours, which lie within 1.18 times the sum of the covalent radii. The neighbours are counted in the same way. The rest are means over small cells, which the potential quenched faster. r²SCAN-D3 in the DFT code relaxed the atoms without spin, in a cell whose volume the potential had set, and HSE06 was run on the result. A gap lies between a cell's highest filled and lowest empty levels at Γ. The gap without tail states leaves about four orbitals per hundred atoms out of each band. The formation energy is from the elements' crystals, with no correction. The quench is many orders of magnitude faster than any real melt's, and the glass has no hydrogen or pores, so a deposited film may be denser or lighter. This composition may crystallise or unmix when it is really melted. In tests r²SCAN-D3 lowered the potential's resting cells by 20 to 75 meV/atom, so the potential's structures are approximate.", "check_against_measurements": {"summary": "This method's density was compared with 44 bulk chalcogenide glasses. It was 5% low on average and 12% low at worst, and a change between any two was off by 4.4% (root mean square). Between like glasses of one series it did no better than keeping the volume of an atom constant. The error follows the composition, for a reason that is unchecked. Ge–As–Se glasses with at most 25% Ge and at least 60% Se were 6 to 10% too light and GeS₂ 12%, while selenides with 33 to 40% Ge were within 2%, glasses with Ga within about 3%, and tellurides 0 to 5% too light. The number density is the same quantity over the known mean mass, so it has the same errors. No deposited film was compared, and nor was any gap, formation energy or coordination number.", "properties": {"density": {"bar": "met", "least_change_taken_as_resolved": "13%"}, "number density": {"bar": "met", "least_change_taken_as_resolved": "13%"}}}, "density_g_per_cm3": {"mean": 5.088, "standard_error": 0.006}, "atoms_per_nm3": {"mean": 27.568, "standard_error": 0.033}, "mean_coordination": {"mean": 2.541, "standard_error": 0.006}, "formation_energy_ev_per_atom": {"mean": 0.066, "standard_error": 0.002}, "r2scan_gap_ev": {"mean": 0.409, "standard_error": 0.072}, "r2scan_gap_without_tail_states_ev": {"mean": 0.997, "standard_error": 0.022}, "hse06_gap_ev": {"mean": 0.633, "standard_error": 0.11}, "hse06_gap_without_tail_states_ev": {"mean": 1.347, "standard_error": 0.024}, "each_glass_density_g_per_cm3": [5.136, 5.111, 5.097, 5.083, 5.07, 5.061, 5.084, 5.068, 5.068, 5.082, 5.087, 5.053, 5.072, 5.099, 5.127, 5.118], "neighbours": {"Ge": {"Ge": {"number": 0.091, "distance_angstrom": 2.518}, "Si": {"number": 0.059, "distance_angstrom": 2.431}, "Te": {"number": 3.78, "distance_angstrom": 2.651}}, "Si": {"Ge": {"number": 0.054, "distance_angstrom": 2.431}, "Si": {"number": 0.119, "distance_angstrom": 2.351}, "Te": {"number": 3.827, "distance_angstrom": 2.541}}, "Te": {"Ge": {"number": 0.478, "distance_angstrom": 2.651}, "Si": {"number": 0.533, "distance_angstrom": 2.541}, "Te": {"number": 1.15, "distance_angstrom": 2.871}}}, "small_cells": {"asked": 6, "relaxed": 6, "with_hse06": 6, "whose_relaxation_ended_early": 0, "with_crystalline_order": 0}, "run_times": ["a learned potential's quench at 0.5 K/ps in LAMMPS, 4 melts to a run, 4 runs (400 atoms): 3,749 to 4,236 s each on 4 vCPUs (Intel Xeon).", "a learned potential's quench of 6 small cells in LAMMPS (81 atoms): 145 s on 4 vCPUs (Intel Xeon).", "r²SCAN-D3 relaxation, 6 runs (81 atoms): 271 to 903 s each on 16 vCPUs (AMD EPYC, Intel Xeon).", "r²SCAN-D3 single point, 6 runs (81 atoms): 9 to 35 s each on 16 vCPUs (AMD EPYC, Intel Xeon).", "HSE06 single point, 6 runs (81 atoms): 27 to 106 s each on 16 vCPUs (AMD EPYC, Intel Xeon)."]}